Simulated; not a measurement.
{"formula": "Ba5Mn3O12Cl", "space_group": "P6_3/m", "property": "effective masses", "method": {"name": "r²SCAN+U without spin–orbit coupling or phonons, as the bare bands' conductivity masses, averaged over each edge's carriers at 300 K", "program": "The DFT code and BoltzTraP2 26.3.1"}, "notes": ["A carrier's mass is the harmonic mean over directions.", "The distance to the next band is the least at one k-point, among the states within 0.1 eV of the edge.", "The masses are averaged over magnetic domains.", "A density-of-states mass is that of one band with both spins which would hold as many carriers.", "The moments are held in their order, which a real crystal may have lost at 300 K. Another order, even of nearly the same energy, can halve or double a heavy mass.", "These masses can depend strongly on the U, and with the same U two codes differed by a quarter in one of our tests. Real carriers in such a crystal may hop as small polarons, which are left out.", "Coordinates of k are in the reciprocal axes of the conventional cell.", "The remaining notes are on the crystal's structure and ground state.", "In our tests on oxides, the gap in r²SCAN with a U missed measured ones by 0.5 eV on average, and was about as often too wide as too narrow.", "r²SCAN+U can choose the wrong magnetic order, or give one to a crystal that really has none."], "caution": "Some of these results are doubtful; see the notes after them.", "values": {"electron_mass_mₑ": 11, "electron_masses_by_direction_mₑ": {"in the ab plane": 18, "along c": 5.8}, "electron_density_of_states_mass_mₑ": 4.5, "effective_density_of_conduction_states_at_300_K_per_cm3": 2.4e+20, "conduction_bottom_at": "near k = (0.09, 0.03, 0)", "distance_to_the_next_conduction_band_of_its_spin_eV": 0.01, "distance_to_the_conduction_bottom_of_the_other_spin_eV": 0.05, "hole_mass_mₑ": 9.0, "hole_masses_by_direction_mₑ": {"in the ab plane": 19, "along c": 4.4}, "hole_density_of_states_mass_mₑ": 6.2, "effective_density_of_valence_states_at_300_K_per_cm3": 3.9e+20, "valence_top_at": "near k = (0.09, 0.03, 0)", "distance_to_the_next_valence_band_of_its_spin_eV": 0.0, "distance_to_the_valence_top_of_the_other_spin_eV": 0.03}, "structure": {"cell": {"a": 10.504, "c": 7.755}, "sites": [["Ba", "4f", "1/3", "2/3", 0.0008], ["Ba", "6h", 0.2585, 0.0116, 0.25], ["Mn", "6h", 0.0348, 0.6298, 0.25], ["Cl", "2b", 0, 0, 0], ["O", "6h", 0.1233, 0.5316, 0.25], ["O", "6h", 0.4785, 0.3282, 0.25], ["O", "12i", 0.0977, 0.7404, 0.0758]], "relaxed_in": "r²SCAN+U (U = 1.7 eV on Mn)", "starting_structure": "a calculated one from the Materials Project"}, "ground_state": {"method": "r²SCAN+U", "program": "dft", "energy_above_hull_meV_per_atom": 0, "magnetic_order": "ferrimagnetic", "kind_of_order_is_decided_in_this_method": false}, "notes_on_the_results": {"notes": ["The remaining notes are on the crystal's structure and ground state.", "The magnetic order is undecided, since the lowest states are too close to rank with confidence."], "on_the_method": {"known_error": "We have no test on magnets or on bands as narrow as its electrons' and holes', whose masses depend strongly on the functional and the U, and whose real carriers often hop as small polarons."}}, "run_times": {"this_property": ["r²SCAN+U single point with band energies, 7 runs (42 atoms, 80 k-points, spin-polarised): from 70 s (bands at 1 k-point) to 7.4 min (bands at 160 k-points) on 16 vCPUs (AMD EPYC), summing to 35 min.", "BoltzTraP2, band interpolation and Boltzmann transport (42 atoms, 30 bands, 180 irreducible k-points): 6 s on 4 vCPUs (AMD EPYC).", "Together these used 9.3 vCPU-hours."]}}